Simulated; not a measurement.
{"material": "ZrS₃ on Cu₂WS₄", "family": "stacked monolayers of unlike semiconductors", "design": {"first": "Cu2WS4", "second": "ZrS3"}, "what": "The band offsets of one monolayer on another. The barrier for an electron is the second sheet's conduction edge less the first's, and for a hole the first's valence edge less the second's. Where a sheet's two faces are of different elements, the one named last faces the other sheet. A polar sheet's free structure may be given either way up. No sheet's stability was tested. Structures are Cartesian, in Å.", "method": "Each free sheet is relaxed in r²SCAN+rVV10 within its structure type, after a rough relaxation in PBEsol. Its band edges against the vacuum are HSE06's, with r²SCAN's shift by spin–orbit coupling. A slightly strained common cell, relaxed in r²SCAN+rVV10, adds the dipole that joining makes. It stands for a twisted or incommensurate stack, on which the spacing and binding depend. The sheets' mixing of states and screening of each other are left out, as are excitons, and an alloy is one ordered cell. All is in VASP, without spin polarisation.", "check_against_measurements": {"summary": "No barrier for electrons was scored against a measurement in this family. Five between dichalcogenides of Mo, W or Pt were missed by 0.07 eV on average (Baranowski 2017, Li 2021, Catanzaro 2023, Zhao 2024, Zhang 2025). The one that was found for another sheet, from MoS₂ into BN, is converted from two measurements for holes that disagree (Xing 2020, Huberich 2026), and the calculation is 1.3 eV under their mean. The barrier for holes failed its check, mostly through doubtful measurements that it missed by up to 2.8 eV, as from WSe₂ into SnS₂ (Zribi 2019). It was 0.4 to 0.5 eV too small into BN from three dichalcogenides (Ulstrup 2019, Sushko 2020, Magorrian 2022), and 0.4 too large from MoSe₂ into PbI₂ (Xiao 2020). From WS₂ into GaS it is 0.97 eV, against 0.58 for stoichiometric GaS and 0.92 for a sulphur-poor film (Lu 2021). The least change below is a guess from those misses. No binding energy was checked.", "properties": {"barrier for electrons": {"bar": "unchecked", "least_change_taken_as_resolved": "0.6 eV"}}, "failed": {"barrier for holes": "an error in a change of 1.12 eV, against a bar of 0.35 and 1.07 for predicting no change, mostly through three doubtful measurements among nine"}}, "caution": "Some of these results are doubtful; see the notes after them.", "first": {"name": "Cu2WS4", "formula": "Cu2WS4", "structure_type": "tetrahedra that share edges", "edges_against_the_facing_vacuum_eV": {"r2SCAN": {"valence": -5.864, "conduction": -4.085}, "HSE06": {"valence": -6.38, "conduction": -3.859}, "HSE06_with_spin_orbit_shift": {"valence": -6.376, "conduction": -3.891}}, "edges_in_this_cell's_zone": ["0.82 Å⁻¹ from Γ", "0.06 Å⁻¹ from Γ"], "gap_eV": 2.485, "least_direct_gap_eV": 2.894, "vacuum_rise_from_far_to_facing_side_eV": 0.0, "before_relaxing": {"symbols": ["Cu", "S", "S", "W", "S", "S", "Cu"], "cell": [[5.444, 0.0, 0.0], [0.0, 5.444, 0.0], [0.0, 0.0, 16.394408]], "positions": [[2.722, 0.0, 8.197204], [1.296216, 1.296216, 7.0], [4.147784, 1.296216, 9.394408], [0.0, 0.0, 8.197204], [1.296216, 4.147784, 9.394408], [4.147784, 4.147784, 7.0], [0.0, 2.722, 8.197204]]}, "relaxed": {"symbols": ["Cu", "S", "S", "W", "S", "S", "Cu"], "cell": [[5.394878, 0.0, 0.0], [0.0, 5.394878, 0.0], [0.0, 0.0, 16.58232]], "positions": [[2.697439, 0.0, 8.29116], [1.288428, 1.288428, 7.0], [4.10645, 1.288428, 9.58232], [0.0, 0.0, 8.29116], [1.288428, 4.10645, 9.58232], [4.10645, 4.10645, 7.0], [0.0, 2.697439, 8.29116]]}}, "second": {"name": "ZrS3", "formula": "ZrS3", "structure_type": "chains of trigonal prisms, like ZrSe₃", "edges_against_the_facing_vacuum_eV": {"r2SCAN": {"valence": -6.283, "conduction": -4.78}, "HSE06": {"valence": -6.617, "conduction": -4.6}, "HSE06_with_spin_orbit_shift": {"valence": -6.613, "conduction": -4.6}}, "edges_in_this_cell's_zone": ["0.24 Å⁻¹ from Γ", "Γ"], "gap_eV": 2.013, "least_direct_gap_eV": 2.033, "vacuum_rise_from_far_to_facing_side_eV": -0.0, "before_relaxing": {"symbols": ["Zr", "Zr", "S", "S", "S", "S", "S", "S"], "cell": [[3.676942, 0.0, 0.0], [0.0, 5.219255, 0.0], [0.0, 0.0, 19.914611]], "positions": [[2.757707, 0.743109, 11.330891], [0.919236, 3.323566, 8.58372], [0.919236, 4.903999, 12.865038], [0.919236, 0.728393, 9.471279], [2.757707, 3.338282, 10.443332], [0.919236, 1.761316, 12.914611], [2.757707, 2.305359, 7.0], [2.757707, 4.381931, 7.049573]]}, "relaxed": {"symbols": ["Zr", "Zr", "S", "S", "S", "S", "S", "S"], "cell": [[3.635424, 0.0, 0.0], [0.0, 5.155382, 0.0], [0.0, 0.0, 19.916545]], "positions": [[2.726569, 0.718008, 11.340712], [0.908857, 3.298899, 8.575833], [0.908857, 4.837023, 12.907882], [0.908857, 0.720564, 9.472277], [2.726569, 3.296344, 10.444268], [0.908857, 1.74495, 12.916545], [2.726569, 2.271957, 7.0], [2.726569, 4.335267, 7.008663]]}}, "alignment": "type II, with electrons in ZrS₃ and holes in Cu₂WS₄, 1.74 eV apart", "barriers_from_first_into_second_eV": {"electron": -0.743, "hole": 0.272}, "stack": {"principal_strains": [[0.0067, -0.0231], [0.0248, -0.0065]], "spacing_A": 3.304, "rigid_binding_meV_per_A2": 13.25, "rise_of_second_sheet_by_the_dipole_eV": -0.034, "before_relaxing": {"symbols": ["Cu", "S", "S", "W", "S", "S", "Cu", "Cu", "S", "S", "W", "S", "S", "Cu", "Cu", "S", "S", "W", "S", "S", "Cu", "Cu", "S", "S", "W", "S", "S", "Cu", "Cu", "S", "S", "W", "S", "S", "Cu", "Cu", "S", "S", "W", "S", "S", "Cu", "Zr", "Zr", "S", "S", "S", "S", "S", "S", "Zr", "Zr", "S", "S", "S", "S", "S", "S", "Zr", "Zr", "S", "S", "S", "S", "S", "S", "Zr", "Zr", "S", "S", "S", "S", "S", "S", "Zr", "Zr", "S", "S", "S", "S", "S", "S", "Zr", "Zr", "S", "S", "S", "S", "S", "S", "Zr", "Zr", "S", "S", "S", "S", "S", "S", "Zr", "Zr", "S", "S", "S", "S", "S", "S", "Zr", "Zr", "S", "S", "S", "S", "S", "S"], "cell": [[10.861561, 0.0, 0.0], [-0.013382, 15.811086, 0.0], [0.0, 0.0, 25.900865]], "positions": [[-0.006691, 7.905543, 8.29116], [1.289146, 9.282034, 7.0], [1.291476, 6.529053, 9.58232], [-0.008921, 10.540724, 8.29116], [4.125922, 9.282034, 9.58232], [4.128252, 6.529053, 7.0], [2.706469, 10.540724, 8.29116], [5.424089, 7.905543, 8.29116], [6.719927, 9.282034, 7.0], [6.722257, 6.529053, 9.58232], [5.421859, 10.540724, 8.29116], [9.556702, 9.282034, 9.58232], [9.559032, 6.529053, 7.0], [8.137249, 10.540724, 8.29116], [-0.00223, 2.635181, 8.29116], [1.293607, 4.011672, 7.0], [1.295937, 1.258691, 9.58232], [-0.004461, 5.270362, 8.29116], [4.130383, 4.011672, 9.58232], [4.132713, 1.258691, 7.0], [2.71093, 5.270362, 8.29116], [5.42855, 2.635181, 8.29116], [6.724387, 4.011672, 7.0], [6.726717, 1.258691, 9.58232], [5.42632, 5.270362, 8.29116], [9.561163, 4.011672, 9.58232], [9.563493, 1.258691, 7.0], [8.14171, 5.270362, 8.29116], [-0.011152, 13.175905, 8.29116], [1.284686, 14.552396, 7.0], [1.287016, 11.799415, 9.58232], [0.0, 0.0, 8.29116], [4.121461, 14.552396, 9.58232], [4.123791, 11.799415, 7.0], [2.71539, 0.0, 8.29116], [5.419629, 13.175905, 8.29116], [6.715466, 14.552396, 7.0], [6.717796, 11.799415, 9.58232], [5.43078, 0.0, 8.29116], [9.552242, 14.552396, 9.58232], [9.554572, 11.799415, 7.0], [8.14617, 0.0, 8.29116], [4.895096, 11.344443, 14.560153], [7.91445, 12.221746, 17.325032], [9.355151, 11.697603, 12.992983], [5.499423, 13.100359, 16.428588], [7.310123, 10.46583, 15.456597], [6.458926, 12.751282, 12.98432], [6.35062, 10.814908, 18.900865], [8.283242, 10.111798, 18.892202], [9.723943, 9.587656, 14.560153], [1.881736, 10.464959, 17.325032], [3.322437, 9.940816, 12.992983], [10.32827, 11.343572, 16.428588], [1.27741, 8.709042, 15.456597], [0.426212, 10.994494, 12.98432], [0.317906, 9.05812, 18.900865], [2.250529, 8.355011, 18.892202], [3.691229, 7.830868, 14.560153], [6.710583, 8.708172, 17.325032], [8.151285, 8.184029, 12.992983], [4.295556, 9.586785, 16.428588], [6.106257, 6.952255, 15.456597], [5.255059, 9.237707, 12.98432], [5.146753, 7.301333, 18.900865], [7.079376, 6.598224, 18.892202], [8.520076, 6.074081, 14.560153], [0.67787, 6.951384, 17.325032], [2.118571, 6.427241, 12.992983], [9.124404, 7.829997, 16.428588], [10.935104, 5.195467, 15.456597], [10.083906, 7.48092, 12.98432], [9.9756, 5.544545, 18.900865], [1.046663, 4.841436, 18.892202], [2.487363, 4.317294, 14.560153], [5.506717, 5.194597, 17.325032], [6.947418, 4.670454, 12.992983], [3.09169, 6.07321, 16.428588], [4.902391, 3.43868, 15.456597], [4.051193, 5.724132, 12.98432], [3.942887, 3.787758, 18.900865], [5.87551, 3.084649, 18.892202], [7.31621, 2.560506, 14.560153], [10.335564, 3.437809, 17.325032], [0.914705, 2.913667, 12.992983], [7.920537, 4.316423, 16.428588], [9.731238, 1.681893, 15.456597], [8.88004, 3.967345, 12.98432], [8.771734, 2.030971, 18.900865], [10.704357, 1.327861, 18.892202], [1.283497, 0.803719, 14.560153], [4.302851, 1.681022, 17.325032], [5.743552, 1.156879, 12.992983], [1.887824, 2.559635, 16.428588], [3.685142, 15.736192, 15.456597], [2.847327, 2.210558, 12.98432], [2.739021, 0.274183, 18.900865], [4.658261, 15.38216, 18.892202], [6.098962, 14.858018, 14.560153], [9.118316, 15.735321, 17.325032], [10.559017, 15.211178, 12.992983], [6.716671, 0.802848, 16.428588], [8.51399, 13.979404, 15.456597], [7.676174, 0.45377, 12.98432], [7.554486, 14.328482, 18.900865], [9.487109, 13.625373, 18.892202], [10.927809, 13.10123, 14.560153], [3.085602, 13.978534, 17.325032], [4.526304, 13.454391, 12.992983], [0.670576, 14.857147, 16.428588], [2.481276, 12.222617, 15.456597], [1.630078, 14.508069, 12.98432], [1.521772, 12.571695, 18.900865], [3.454395, 11.868586, 18.892202]]}, "relaxed": {"symbols": ["Cu", "S", "S", "W", "S", "S", "Cu", "Cu", "S", "S", "W", "S", "S", "Cu", "Cu", "S", "S", "W", "S", "S", "Cu", "Cu", "S", "S", "W", "S", "S", "Cu", "Cu", "S", "S", "W", "S", "S", "Cu", "Cu", "S", "S", "W", "S", "S", "Cu", "Zr", "Zr", "S", "S", "S", "S", "S", "S", "Zr", "Zr", "S", "S", "S", "S", "S", "S", "Zr", "Zr", "S", "S", "S", "S", "S", "S", "Zr", "Zr", "S", "S", "S", "S", "S", "S", "Zr", "Zr", "S", "S", "S", "S", "S", "S", "Zr", "Zr", "S", "S", "S", "S", "S", "S", "Zr", "Zr", "S", "S", "S", "S", "S", "S", "Zr", "Zr", "S", "S", "S", "S", "S", "S", "Zr", "Zr", "S", "S", "S", "S", "S", "S"], "cell": [[10.861561, 0.0, 0.0], [-0.013382, 15.811086, 0.0], [0.0, 0.0, 25.786351]], "positions": [[-0.008935, 7.907887, 8.307832], [1.288753, 9.27526, 7.003783], [1.29119, 6.538891, 9.600568], [-0.006965, 10.543207, 8.306428], [4.119677, 9.266098, 9.59197], [4.127892, 6.534152, 7.005268], [2.706201, 10.541672, 8.304354], [5.427126, 7.90346, 8.305124], [6.72399, 9.272878, 7.0], [6.718967, 6.537196, 9.620855], [5.420576, 10.538269, 8.298166], [9.561766, 9.280091, 9.620261], [9.554224, 6.539901, 7.001144], [8.139122, 10.537553, 8.308192], [0.000344, 2.63341, 8.307661], [1.298434, 4.002279, 7.001333], [1.291967, 1.260275, 9.619402], [10.857171, 5.270814, 8.29691], [4.131861, 4.002769, 9.618329], [4.129128, 1.267782, 7.000837], [2.712213, 5.269048, 8.308996], [5.42597, 2.637401, 8.304876], [6.725211, 4.00745, 7.005513], [6.733545, 1.275032, 9.593595], [5.426173, 5.270335, 8.310056], [9.560896, 4.002929, 9.598592], [9.564018, 1.266169, 7.00352], [8.140158, 5.273662, 8.308736], [10.850244, 13.176186, 8.304952], [1.286736, 14.54607, 7.003568], [1.293155, 11.812553, 9.605574], [-0.002075, -0.002101, 8.306125], [4.121485, 14.55383, 9.609349], [4.122066, 11.809781, 7.001401], [2.714031, 0.002836, 8.308456], [5.419223, 13.176385, 8.310321], [6.716691, 14.542777, 7.001715], [6.718709, 11.799423, 9.605835], [5.432115, 0.002908, 8.299571], [9.545343, 14.540361, 9.605454], [9.552624, 11.806047, 7.00376], [8.146416, -0.000271, 8.303881], [4.896957, 11.342498, 14.469897], [7.914966, 12.220388, 17.229947], [9.354147, 11.6883, 12.888608], [5.499663, 13.102607, 16.317249], [7.310881, 10.46316, 15.38028], [6.472682, 12.771454, 12.927605], [6.341805, 10.80108, 18.785534], [8.288744, 10.122364, 18.778294], [9.720174, 9.587789, 14.459956], [1.882381, 10.465631, 17.229452], [3.315539, 9.929958, 12.921487], [10.327534, 11.348027, 16.311385], [1.274911, 8.709862, 15.380029], [0.434045, 10.993832, 12.920895], [0.308763, 9.050407, 18.782564], [2.253901, 8.368233, 18.781509], [3.6918, 7.830941, 14.466719], [6.710654, 8.706684, 17.231103], [8.145, 8.172862, 12.908621], [4.295823, 9.586398, 16.318062], [6.106173, 6.951687, 15.379139], [5.260859, 9.248379, 12.908837], [5.137639, 7.288702, 18.786351], [7.086043, 6.613263, 18.780333], [8.517647, 6.074919, 14.46039], [0.678715, 6.950975, 17.231286], [2.111488, 6.413852, 12.936376], [9.126656, 7.826569, 16.31077], [0.074104, 5.195041, 15.380145], [10.090028, 7.489516, 12.892991], [9.969298, 5.535437, 18.786347], [1.05197, 4.849515, 18.77992], [2.492785, 4.314927, 14.461783], [5.507534, 5.196359, 17.231279], [6.946003, 4.650348, 12.896244], [3.09188, 6.073018, 16.314896], [4.903334, 3.442278, 15.37928], [4.06046, 5.742078, 12.898958], [3.934095, 3.778511, 18.781452], [5.881284, 3.098636, 18.779791], [7.313517, 2.559947, 14.465263], [10.333916, 3.437375, 17.230003], [0.909928, 2.903827, 12.905656], [7.918854, 4.318524, 16.314144], [9.731367, 1.680269, 15.378414], [8.893836, 3.973514, 12.937252], [8.760872, 2.019319, 18.783605], [10.706393, 1.337279, 18.777482], [1.287317, 0.80339, 14.461718], [4.303555, 1.681048, 17.229737], [5.732314, 1.144196, 12.92144], [1.887848, 2.558532, 16.311751], [3.685922, 15.733963, 15.379193], [2.855067, 2.218741, 12.900808], [2.731247, 0.263323, 18.786204], [4.664365, 15.39551, 18.778883], [6.097705, 14.860796, 14.468427], [9.116289, 15.733087, 17.229885], [10.554354, 15.209347, 12.925145], [6.716561, 0.805996, 16.317148], [8.514379, 13.980087, 15.378268], [7.68052, 0.466582, 12.907336], [7.544464, 14.312689, 18.785078], [9.492131, 13.63554, 18.779745], [0.066858, 13.102586, 14.457529], [3.086424, 13.979401, 17.231346], [4.520775, 13.431093, 12.92182], [0.672839, 14.85651, 16.312329], [2.480969, 12.22351, 15.378001], [1.634725, 14.519952, 12.885589], [1.515149, 12.560944, 18.784144], [3.460908, 11.878974, 18.779539]]}}, "notes_on_the_results": {"warnings": ["One barrier is too near zero for this method to settle the type of alignment."]}, "run_times": ["r²SCAN+rVV10 relaxation of a free sheet in VASP, on 6×6 k-points (7 atoms): 570 s on 16 vCPUs (AMD EPYC).", "r²SCAN and HSE06 bands of a free sheet in VASP, on 10×10 k-points (7 atoms): 1,432 s on 16 vCPUs (AMD EPYC).", "r²SCAN bands of a free sheet with spin–orbit coupling in VASP, on 20×20 k-points (7 atoms): 1,313 s on 16 vCPUs (Intel Xeon).", "r²SCAN+rVV10 relaxation of a free sheet in VASP, on 9×6 k-points (8 atoms): 1,529 s on 16 vCPUs (AMD EPYC).", "r²SCAN and HSE06 bands of a free sheet in VASP, on 14×10 k-points (8 atoms): 818 s on 60 vCPUs (Intel Xeon).", "r²SCAN bands of a free sheet with spin–orbit coupling in VASP, on 14×10 k-points (8 atoms): 204 s on 60 vCPUs (Intel Xeon).", "r²SCAN+rVV10 search for the stack's spacing in VASP, on 2×2 k-points (114 atoms): 2,278 s on 60 vCPUs (Intel Xeon).", "r²SCAN+rVV10 relaxation of the stack in VASP, on 2×2 k-points (114 atoms): 3,267 s on 60 vCPUs (Intel Xeon).", "r²SCAN+rVV10 energy and dipole of the stack in VASP, on 2×2 k-points (114 atoms): 1,191 s on 60 vCPUs (Intel Xeon).", "r²SCAN+rVV10 energy and dipole of the stack's lower sheet in VASP, on 2×2 k-points (42 atoms): 977 s on 60 vCPUs (AMD EPYC).", "r²SCAN+rVV10 energy and dipole of the stack's upper sheet in VASP, on 2×2 k-points (72 atoms): 1,083 s on 60 vCPUs (Intel Xeon)."]}